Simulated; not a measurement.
{"formula": "Ba5Ga5Sn", "space_group": "P-6m2", "property": "relaxed structure and formation energy", "method": {"name": "r²SCAN", "program": "dft", "known_error": "On alloys and other crystals with few anions or none in our tests, it missed measured formation enthalpies by 0.05 eV per atom and volumes by 1.5% on average."}, "notes": ["A learned potential took the relaxation's first steps, and DFT finished it. No distortion of lower symmetry was looked for, except any that an order of spins or orbitals brings, so the crystal may be unstable against one.", "The values with spin–orbit coupling rest on a further run, with no atom moved. All the others leave it out.", "The hull is built from a list of measured and predicted phases of these elements, in the same method. Most of those were relaxed by a learned potential and then loosely by DFT, which in a few left the potential's cell as it was.", "The states at the Fermi level are averaged over about 0.1 eV.", "A label such as Ba1 counts that element's sites, in the structure's order.", "The formation energy is relative to bcc Ba, α-Ga and grey Sn.", "Our list of phases has no other structure of this formula, so none was compared.", "r²SCAN puts grey tin, the reference for Sn, about 0.1 eV per atom too far below white tin, the metal (against the real difference in Mehl et al., arXiv:2010.07168). So a metal's formation energy can be about 0.1 eV too high for each Sn atom, as our fit to measured intermetallics also finds, with a wide scatter. That changes its energy above the hull only where elemental Sn is a competing phase."], "structure": {"cell": {"a": 6.064, "c": 10.842}, "sites": [["Ba", "1a", 0, 0, 0], ["Ba", "2h", "1/3", "2/3", 0.3316], ["Ba", "2i", "2/3", "1/3", 0.2055], ["Ga", "2g", 0, 0, 0.3355], ["Ga", "3k", 0.8132, 0.1868, 0.5], ["Sn", "1c", "1/3", "2/3", 0]], "relaxed_in": "r²SCAN", "before_relaxation": {"source": "a calculated one from the Materials Project", "space_group": "P-6m2", "cell": {"a": 6.012, "c": 11.049}, "sites": [["Ba", "1a", 0, 0, 0], ["Ba", "2h", "1/3", "2/3", 0.3307], ["Ba", "2i", "2/3", "1/3", 0.2034], ["Ga", "2g", 0, 0, 0.3288], ["Ga", "3k", 0.8193, 0.1807, 0.5], ["Sn", "1c", "1/3", "2/3", 0]]}}, "values": {"formation_energy_eV_per_atom": -0.604, "energy_above_hull_meV_per_atom": 10, "cohesive_energy_eV_per_atom": 3.12, "band_gap_eV": 0.0, "states_at_fermi_level_per_eV_per_atom": 0.45, "unenhanced_sommerfeld_coefficient_mJ_per_K2_per_mol_of_atoms": 1.07, "density_g_per_cm3": 5.55, "volume_Å3_per_atom": 31.39, "magnetic_order": "none", "formation_energy_with_spin_orbit_eV_per_atom": -0.605, "band_gap_with_spin_orbit_eV": 0.0, "states_at_fermi_level_with_spin_orbit_per_eV_per_atom": 0.45, "dimensions_of_bonding": 3, "is_polar": false, "nearest_neighbours_Å": {"Ga–Ga": 2.65, "Ba–Ga": 3.5, "Ba–Sn": 3.5}, "neighbours": {"Ba1": "3 Sn at 3.50 Å, 2 Ga at 3.64 Å and 6 Ba at 4.15 Å", "Ba2": "9 Ga (3 at 3.50 and 6 at 3.55 Å), 1 Sn at 3.60 Å and 4 Ba (1 at 3.65 and 3 at 3.76 Å)", "Ba3": "6 Ga (3 at 3.54 and 3 at 3.77 Å), 7 Ba (3 at 3.76, 3 at 4.15 and 1 at 4.46 Å) and 3 Sn at 4.15 Å", "Ga1": "3 Ga at 2.65 Å and 7 Ba (3 at 3.50, 1 at 3.64 and 3 at 3.77 Å) [1 more Ga at 3.57 Å]", "Ga2": "4 Ga (2 at 2.65 and 2 at 2.67 Å) and 6 Ba (2 at 3.54 and 4 at 3.55 Å) [2 more Ga at 3.40 Å]", "Sn": "11 Ba (3 at 3.50, 2 at 3.60 and 6 at 4.15 Å)"}, "lowest_mixture_of_other_formulas": [{"formula": "BaGa2", "space_group": "P6/mmm", "share_of_atoms": 0.477, "formation_energy_eV_per_atom": -0.577, "structure_is_from": "the Materials Project"}, {"formula": "Ba2Sn", "space_group": "Pnma", "share_of_atoms": 0.273, "formation_energy_eV_per_atom": -0.769, "structure_is_from": "the Materials Project"}, {"formula": "Ba5Ga6", "space_group": "P6_3/mcm", "share_of_atoms": 0.25, "formation_energy_eV_per_atom": -0.515, "structure_is_from": "the Materials Project"}], "energy_above_that_mixture_meV_per_atom": 10}, "notes_on_the_results": {"notes": ["The relaxed crystal is itself among the listed phases, one from the Materials Project, and the Materials Project or the COD lists a sample in its space group.", "No moments survive from a start with parallel spins."]}, "run_times": {"relaxation_and_ground_state": ["r²SCAN single point, 4 runs (11 atoms): from 18 s (48 k-points, spin-polarised) to 27 s (144 k-points, spin-polarised, light settings) on 4 vCPUs (AMD EPYC), summing to 83 s.", "r²SCAN relaxation, 2 runs (11 atoms): 44 s (144 k-points, 6 steps) and 56 s (405 k-points, 8 steps) on 16 vCPUs.", "r²SCAN single point with band energies (11 atoms, 196 k-points, bands at 84 k-points): 41 s on 16 vCPUs (Intel Xeon).", "r²SCAN single point with density of states (11 atoms, 75 k-points, 600-point k-mesh for the density of states): 18 s on 4 vCPUs (AMD EPYC).", "r²SCAN+SOC single point with density of states (11 atoms, 75 k-points, 600-point k-mesh for the density of states): 65 s on 16 vCPUs (AMD EPYC).", "Together these used 62 vCPU-minutes."]}}